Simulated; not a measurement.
{"series": "Gases splitting across Si–C in amorphous SiOCN with 11% H", "what_changes": "the gas", "about": "These values are gathered from the members' own records, and the series may have further members that aren't given here. A pair of members is compared in the methods that have both. The methods disagree on it if two put it in opposite orders, each by more than any stated margin, and it's otherwise too close to tell if one is within that margin. Signs are counted likewise. A percentage is null where the mean size is within the margin. Agreement between methods doesn't show that they're right.", "quantities": [{"quantity": "the lowest top over the free gas, in eV", "methods_and_checks": ["Plane-wave PAW DFT in VASP 6.6.1, at Γ, in periodic amorphous cells with no surface, which a learned potential quenched or annealed and DFT relaxed. The learned potential PET-MAD searched the bonds, and r²SCAN+rVV10 repeated a few. The other methods are single points at its structures. A molecule H–Y splits across a bond M–X, to give M–Y and X–H. It reacts, with no second one to help it, and energies have no zero-point term. A top is a path's highest saddle, and its barrier counts from the lowest minimum found before it, inside the film. A lowest value is among the few bonds that DFT repeated, and a typical one is a mean over about three near the potential's median. Energies over the free gas include the strain of making room in a cell of fixed volume, which a surface would spare, and which can outweigh the bonds' own energies in a dense film or for a large molecule. At a metal, Y usually ends among several cations, of which M is only one and needn't be the nearest, so a film's different bonds can give much the same products. In a silicate X may have no second Si, so that the reaction there cuts no bridge between two Si. These reactions missed our thin check against measurements: the lowest energies of reaction were about 1.1 eV (530%) too low, the measured ones lay between our lowest and typical ones, and one of three orders was wrong. In small molecules all four functionals put such tops about 0.2 eV (15%) under CCSD(T)'s, so their agreement doesn't bound the error. A typical value is also unsure by about 0.2 eV (11 to 27%), from the choice of bonds. In films with a metal, a harder search moved values by up to 0.4 eV (about half their size), and a large molecule's typical ones by far more."], "members": [{"member": "H₂", "r²SCAN+rVV10": 1.67, "r²SCAN": 1.77, "rev-vdW-DF2": 1.83, "PBE0-D3(BJ)": 1.62}, {"member": "NH₃", "r²SCAN+rVV10": 0.21, "r²SCAN": 0.47, "rev-vdW-DF2": 0.5, "PBE0-D3(BJ)": 0.14}, {"member": "H₂O", "r²SCAN+rVV10": 0.39, "r²SCAN": 0.6, "rev-vdW-DF2": 0.7, "PBE0-D3(BJ)": 0.41}, {"member": "CH₃OH", "r²SCAN+rVV10": 0.37, "r²SCAN": 0.78, "rev-vdW-DF2": 0.69, "PBE0-D3(BJ)": 0.4}, {"member": "HF", "r²SCAN+rVV10": 0.51, "r²SCAN": 0.66, "rev-vdW-DF2": 0.72, "PBE0-D3(BJ)": 0.63}, {"member": "H₂S", "note": "With the gas taken from the path's start, the film relaxes to a form 0.72 eV over its first, so energies over the bare film may be too high by as much, and the barrier off by as much.", "r²SCAN+rVV10": 1.19, "r²SCAN": 1.52, "rev-vdW-DF2": 1.32, "PBE0-D3(BJ)": 1.14}, {"member": "HCl", "note": "With the gas taken from the path's start, the film relaxes to a form 0.72 eV over its first, so energies over the bare film may be too high by as much, and the barrier off by as much. The path's stretches weren't all joined by saddles' own descents, so it may have a further hump.", "r²SCAN+rVV10": 0.71, "r²SCAN": 0.98, "rev-vdW-DF2": 1.12, "PBE0-D3(BJ)": 0.63}, {"member": "HBr", "r²SCAN+rVV10": 0.48, "r²SCAN": 0.81, "rev-vdW-DF2": 0.65, "PBE0-D3(BJ)": 0.49}], "agreement": {"margin": 0.1, "all methods": {"on_each_member's_sign": {"agree": 8, "disagree": 0}, "on_each_pair's_order": {"agree": 21, "disagree": 2, "too_close_to_tell": 5}}, "r²SCAN against r²SCAN+rVV10": {"on_each_member's_sign": {"agree": 8, "disagree": 0}, "on_each_pair's_order": {"agree": 22, "disagree": 1, "too_close_to_tell": 5}, "mean_difference": 0.258, "mean_absolute_difference_as_percent_of_the_mean_size": 37.3, "mean_absolute_difference_in_changes_between_members_as_percent_of_their_mean_size": 22.5}, "rev-vdW-DF2 against r²SCAN+rVV10": {"on_each_member's_sign": {"agree": 8, "disagree": 0}, "on_each_pair's_order": {"agree": 22, "disagree": 0, "too_close_to_tell": 6}, "mean_difference": 0.25, "mean_absolute_difference_as_percent_of_the_mean_size": 36.2, "mean_absolute_difference_in_changes_between_members_as_percent_of_their_mean_size": 21.3}, "PBE0-D3(BJ) against r²SCAN+rVV10": {"on_each_member's_sign": {"agree": 8, "disagree": 0}, "on_each_pair's_order": {"agree": 23, "disagree": 0, "too_close_to_tell": 5}, "mean_difference": -0.00875, "mean_absolute_difference_as_percent_of_the_mean_size": 7.8, "mean_absolute_difference_in_changes_between_members_as_percent_of_their_mean_size": 14.2}}}, {"quantity": "the barrier at the bond with the lowest top, in eV", "methods_and_checks": ["Plane-wave PAW DFT in VASP 6.6.1, at Γ, in periodic amorphous cells with no surface, which a learned potential quenched or annealed and DFT relaxed. The learned potential PET-MAD searched the bonds, and r²SCAN+rVV10 repeated a few. The other methods are single points at its structures. A molecule H–Y splits across a bond M–X, to give M–Y and X–H. It reacts, with no second one to help it, and energies have no zero-point term. A top is a path's highest saddle, and its barrier counts from the lowest minimum found before it, inside the film. A lowest value is among the few bonds that DFT repeated, and a typical one is a mean over about three near the potential's median. Energies over the free gas include the strain of making room in a cell of fixed volume, which a surface would spare, and which can outweigh the bonds' own energies in a dense film or for a large molecule. At a metal, Y usually ends among several cations, of which M is only one and needn't be the nearest, so a film's different bonds can give much the same products. In a silicate X may have no second Si, so that the reaction there cuts no bridge between two Si. These reactions missed our thin check against measurements: the lowest energies of reaction were about 1.1 eV (530%) too low, the measured ones lay between our lowest and typical ones, and one of three orders was wrong. In small molecules all four functionals put such tops about 0.2 eV (15%) under CCSD(T)'s, so their agreement doesn't bound the error. A typical value is also unsure by about 0.2 eV (11 to 27%), from the choice of bonds. In films with a metal, a harder search moved values by up to 0.4 eV (about half their size), and a large molecule's typical ones by far more."], "members": [{"member": "H₂", "r²SCAN+rVV10": 1.8, "r²SCAN": 1.79, "rev-vdW-DF2": 1.95, "PBE0-D3(BJ)": 1.78}, {"member": "NH₃", "r²SCAN+rVV10": 0.6, "r²SCAN": 0.58, "rev-vdW-DF2": 0.78, "PBE0-D3(BJ)": 0.55}, {"member": "H₂O", "r²SCAN+rVV10": 1.2, "r²SCAN": 1.2, "rev-vdW-DF2": 1.43, "PBE0-D3(BJ)": 1.16}, {"member": "CH₃OH", "r²SCAN+rVV10": 0.11, "r²SCAN": 0.1, "rev-vdW-DF2": 0.18, "PBE0-D3(BJ)": 0.12}, {"member": "HF", "r²SCAN+rVV10": 1.29, "r²SCAN": 1.29, "rev-vdW-DF2": 1.44, "PBE0-D3(BJ)": 1.33}, {"member": "H₂S", "note": "With the gas taken from the path's start, the film relaxes to a form 0.72 eV over its first, so energies over the bare film may be too high by as much, and the barrier off by as much.", "r²SCAN+rVV10": 1.83, "r²SCAN": 1.83, "rev-vdW-DF2": 1.95, "PBE0-D3(BJ)": 1.81}, {"member": "HCl", "note": "With the gas taken from the path's start, the film relaxes to a form 0.72 eV over its first, so energies over the bare film may be too high by as much, and the barrier off by as much. The path's stretches weren't all joined by saddles' own descents, so it may have a further hump.", "r²SCAN+rVV10": 1.27, "r²SCAN": 1.28, "rev-vdW-DF2": 1.69, "PBE0-D3(BJ)": 1.19}, {"member": "HBr", "r²SCAN+rVV10": 1.08, "r²SCAN": 1.09, "rev-vdW-DF2": 1.25, "PBE0-D3(BJ)": 1.13}], "agreement": {"margin": 0.1, "all methods": {"on_each_member's_sign": {"agree": 7, "disagree": 0, "too_close_to_tell": 1}, "on_each_pair's_order": {"agree": 22, "disagree": 1, "too_close_to_tell": 5}}, "r²SCAN against r²SCAN+rVV10": {"on_each_member's_sign": {"agree": 7, "disagree": 0, "too_close_to_tell": 1}, "on_each_pair's_order": {"agree": 24, "disagree": 0, "too_close_to_tell": 4}, "mean_difference": -0.0025, "mean_absolute_difference_as_percent_of_the_mean_size": 0.7, "mean_absolute_difference_in_changes_between_members_as_percent_of_their_mean_size": 1.8}, "rev-vdW-DF2 against r²SCAN+rVV10": {"on_each_member's_sign": {"agree": 8, "disagree": 0}, "on_each_pair's_order": {"agree": 24, "disagree": 0, "too_close_to_tell": 4}, "mean_difference": 0.186, "mean_absolute_difference_as_percent_of_the_mean_size": 16.2, "mean_absolute_difference_in_changes_between_members_as_percent_of_their_mean_size": 16.6}, "PBE0-D3(BJ) against r²SCAN+rVV10": {"on_each_member's_sign": {"agree": 8, "disagree": 0}, "on_each_pair's_order": {"agree": 22, "disagree": 0, "too_close_to_tell": 6}, "mean_difference": -0.0138, "mean_absolute_difference_as_percent_of_the_mean_size": 3.4, "mean_absolute_difference_in_changes_between_members_as_percent_of_their_mean_size": 8.1}}}, {"quantity": "the lowest energy of reaction, in eV", "methods_and_checks": ["Plane-wave PAW DFT in VASP 6.6.1, at Γ, in periodic amorphous cells with no surface, which a learned potential quenched or annealed and DFT relaxed. The learned potential PET-MAD searched the bonds, and r²SCAN+rVV10 repeated a few. The other methods are single points at its structures. A molecule H–Y splits across a bond M–X, to give M–Y and X–H. It reacts, with no second one to help it, and energies have no zero-point term. A top is a path's highest saddle, and its barrier counts from the lowest minimum found before it, inside the film. A lowest value is among the few bonds that DFT repeated, and a typical one is a mean over about three near the potential's median. Energies over the free gas include the strain of making room in a cell of fixed volume, which a surface would spare, and which can outweigh the bonds' own energies in a dense film or for a large molecule. At a metal, Y usually ends among several cations, of which M is only one and needn't be the nearest, so a film's different bonds can give much the same products. In a silicate X may have no second Si, so that the reaction there cuts no bridge between two Si. These reactions missed our thin check against measurements: the lowest energies of reaction were about 1.1 eV (530%) too low, the measured ones lay between our lowest and typical ones, and one of three orders was wrong. In small molecules all four functionals put such tops about 0.2 eV (15%) under CCSD(T)'s, so their agreement doesn't bound the error. A typical value is also unsure by about 0.2 eV (11 to 27%), from the choice of bonds. In films with a metal, a harder search moved values by up to 0.4 eV (about half their size), and a large molecule's typical ones by far more."], "members": [{"member": "H₂", "r²SCAN+rVV10": -2.11, "r²SCAN": -2.05, "rev-vdW-DF2": -1.68, "PBE0-D3(BJ)": -2.35}, {"member": "NH₃", "r²SCAN+rVV10": -2.58, "r²SCAN": -2.35, "rev-vdW-DF2": -2.05, "PBE0-D3(BJ)": -2.72}, {"member": "H₂O", "r²SCAN+rVV10": -3.13, "r²SCAN": -2.96, "rev-vdW-DF2": -2.58, "PBE0-D3(BJ)": -3.19}, {"member": "CH₃OH", "r²SCAN+rVV10": -3.23, "r²SCAN": -2.86, "rev-vdW-DF2": -2.64, "PBE0-D3(BJ)": -3.3}, {"member": "HF", "r²SCAN+rVV10": -3.55, "r²SCAN": -3.43, "rev-vdW-DF2": -2.94, "PBE0-D3(BJ)": -3.56}, {"member": "H₂S", "note": "With the gas taken from the path's start, the film relaxes to a form 0.72 eV over its first, so energies over the bare film may be too high by as much, and the barrier off by as much.", "r²SCAN+rVV10": -2.49, "r²SCAN": -2.16, "rev-vdW-DF2": -2.02, "PBE0-D3(BJ)": -2.7}, {"member": "HCl", "r²SCAN+rVV10": -2.77, "r²SCAN": -2.5, "rev-vdW-DF2": -2.26, "PBE0-D3(BJ)": -2.92}, {"member": "HBr", "r²SCAN+rVV10": -2.68, "r²SCAN": -2.35, "rev-vdW-DF2": -2.18, "PBE0-D3(BJ)": -2.89}], "agreement": {"margin": 0.1, "all methods": {"on_each_member's_sign": {"agree": 8, "disagree": 0}, "on_each_pair's_order": {"agree": 24, "disagree": 0, "too_close_to_tell": 4}}, "r²SCAN against r²SCAN+rVV10": {"on_each_member's_sign": {"agree": 8, "disagree": 0}, "on_each_pair's_order": {"agree": 24, "disagree": 0, "too_close_to_tell": 4}, "mean_difference": 0.235, "mean_absolute_difference_as_percent_of_the_mean_size": 8.3, "mean_absolute_difference_in_changes_between_members_as_percent_of_their_mean_size": 24.1}, "rev-vdW-DF2 against r²SCAN+rVV10": {"on_each_member's_sign": {"agree": 8, "disagree": 0}, "on_each_pair's_order": {"agree": 24, "disagree": 0, "too_close_to_tell": 4}, "mean_difference": 0.524, "mean_absolute_difference_as_percent_of_the_mean_size": 18.6, "mean_absolute_difference_in_changes_between_members_as_percent_of_their_mean_size": 13.1}, "PBE0-D3(BJ) against r²SCAN+rVV10": {"on_each_member's_sign": {"agree": 8, "disagree": 0}, "on_each_pair's_order": {"agree": 24, "disagree": 0, "too_close_to_tell": 4}, "mean_difference": -0.136, "mean_absolute_difference_as_percent_of_the_mean_size": 4.8, "mean_absolute_difference_in_changes_between_members_as_percent_of_their_mean_size": 18.0}}}, {"quantity": "a typical top over the free gas, in eV", "methods_and_checks": ["Plane-wave PAW DFT in VASP 6.6.1, at Γ, in periodic amorphous cells with no surface, which a learned potential quenched or annealed and DFT relaxed. The learned potential PET-MAD searched the bonds, and r²SCAN+rVV10 repeated a few. The other methods are single points at its structures. A molecule H–Y splits across a bond M–X, to give M–Y and X–H. It reacts, with no second one to help it, and energies have no zero-point term. A top is a path's highest saddle, and its barrier counts from the lowest minimum found before it, inside the film. A lowest value is among the few bonds that DFT repeated, and a typical one is a mean over about three near the potential's median. Energies over the free gas include the strain of making room in a cell of fixed volume, which a surface would spare, and which can outweigh the bonds' own energies in a dense film or for a large molecule. At a metal, Y usually ends among several cations, of which M is only one and needn't be the nearest, so a film's different bonds can give much the same products. In a silicate X may have no second Si, so that the reaction there cuts no bridge between two Si. These reactions missed our thin check against measurements: the lowest energies of reaction were about 1.1 eV (530%) too low, the measured ones lay between our lowest and typical ones, and one of three orders was wrong. In small molecules all four functionals put such tops about 0.2 eV (15%) under CCSD(T)'s, so their agreement doesn't bound the error. A typical value is also unsure by about 0.2 eV (11 to 27%), from the choice of bonds. In films with a metal, a harder search moved values by up to 0.4 eV (about half their size), and a large molecule's typical ones by far more."], "members": [{"member": "H₂", "note": "It's over 3 bonds.", "r²SCAN+rVV10": 3.04, "r²SCAN": 3.14, "rev-vdW-DF2": 3.05, "PBE0-D3(BJ)": 2.99}, {"member": "NH₃", "note": "It's over 3 bonds.", "r²SCAN+rVV10": 2.18, "r²SCAN": 2.46, "rev-vdW-DF2": 2.16, "PBE0-D3(BJ)": 2.23}, {"member": "H₂O", "note": "It's over 3 bonds.", "r²SCAN+rVV10": 1.6, "r²SCAN": 1.81, "rev-vdW-DF2": 1.68, "PBE0-D3(BJ)": 1.7}, {"member": "CH₃OH", "note": "It's over 3 bonds.", "r²SCAN+rVV10": 2.24, "r²SCAN": 2.66, "rev-vdW-DF2": 2.28, "PBE0-D3(BJ)": 2.36}, {"member": "HF", "note": "It's over 3 bonds.", "r²SCAN+rVV10": 1.43, "r²SCAN": 1.61, "rev-vdW-DF2": 1.48, "PBE0-D3(BJ)": 1.65}, {"member": "H₂S", "note": "It's over 3 bonds. The potential found a path of this reaction's own at only 15 of 24 random bonds.", "r²SCAN+rVV10": 2.46, "r²SCAN": 2.82, "rev-vdW-DF2": 2.49, "PBE0-D3(BJ)": 2.4}, {"member": "HCl", "note": "It's over 3 bonds. The potential found a path of this reaction's own at only 14 of 24 random bonds. A doubt at one of them: The path's stretches weren't all joined by saddles' own descents, so it may have a further hump.", "r²SCAN+rVV10": 1.68, "r²SCAN": 1.96, "rev-vdW-DF2": 1.77, "PBE0-D3(BJ)": 1.64}, {"member": "HBr", "note": "It's over 3 bonds. The potential found a path of this reaction's own at only 13 of 24 random bonds. A doubt at one of them: The path's stretches weren't all joined by saddles' own descents, so it may have a further hump. A doubt at one of them: The path's stretches weren't all joined by saddles' own descents, so it may have a further hump.", "r²SCAN+rVV10": 1.83, "r²SCAN": 2.19, "rev-vdW-DF2": 1.89, "PBE0-D3(BJ)": 1.86}], "agreement": {"margin": 0.1, "all methods": {"on_each_member's_sign": {"agree": 8, "disagree": 0}, "on_each_pair's_order": {"agree": 23, "disagree": 0, "too_close_to_tell": 5}}, "r²SCAN against r²SCAN+rVV10": {"on_each_member's_sign": {"agree": 8, "disagree": 0}, "on_each_pair's_order": {"agree": 26, "disagree": 0, "too_close_to_tell": 2}, "mean_difference": 0.274, "mean_absolute_difference_as_percent_of_the_mean_size": 13.3, "mean_absolute_difference_in_changes_between_members_as_percent_of_their_mean_size": 20.4}, "rev-vdW-DF2 against r²SCAN+rVV10": {"on_each_member's_sign": {"agree": 8, "disagree": 0}, "on_each_pair's_order": {"agree": 26, "disagree": 0, "too_close_to_tell": 2}, "mean_difference": 0.0425, "mean_absolute_difference_as_percent_of_the_mean_size": 2.3, "mean_absolute_difference_in_changes_between_members_as_percent_of_their_mean_size": 6.9}, "PBE0-D3(BJ) against r²SCAN+rVV10": {"on_each_member's_sign": {"agree": 8, "disagree": 0}, "on_each_pair's_order": {"agree": 23, "disagree": 0, "too_close_to_tell": 5}, "mean_difference": 0.0462, "mean_absolute_difference_as_percent_of_the_mean_size": 4.1, "mean_absolute_difference_in_changes_between_members_as_percent_of_their_mean_size": 18.5}}}, {"quantity": "a typical barrier, in eV", "methods_and_checks": ["Plane-wave PAW DFT in VASP 6.6.1, at Γ, in periodic amorphous cells with no surface, which a learned potential quenched or annealed and DFT relaxed. The learned potential PET-MAD searched the bonds, and r²SCAN+rVV10 repeated a few. The other methods are single points at its structures. A molecule H–Y splits across a bond M–X, to give M–Y and X–H. It reacts, with no second one to help it, and energies have no zero-point term. A top is a path's highest saddle, and its barrier counts from the lowest minimum found before it, inside the film. A lowest value is among the few bonds that DFT repeated, and a typical one is a mean over about three near the potential's median. Energies over the free gas include the strain of making room in a cell of fixed volume, which a surface would spare, and which can outweigh the bonds' own energies in a dense film or for a large molecule. At a metal, Y usually ends among several cations, of which M is only one and needn't be the nearest, so a film's different bonds can give much the same products. In a silicate X may have no second Si, so that the reaction there cuts no bridge between two Si. These reactions missed our thin check against measurements: the lowest energies of reaction were about 1.1 eV (530%) too low, the measured ones lay between our lowest and typical ones, and one of three orders was wrong. In small molecules all four functionals put such tops about 0.2 eV (15%) under CCSD(T)'s, so their agreement doesn't bound the error. A typical value is also unsure by about 0.2 eV (11 to 27%), from the choice of bonds. In films with a metal, a harder search moved values by up to 0.4 eV (about half their size), and a large molecule's typical ones by far more."], "members": [{"member": "H₂", "note": "It's over 3 bonds.", "r²SCAN+rVV10": 2.85, "r²SCAN": 2.85, "rev-vdW-DF2": 2.86, "PBE0-D3(BJ)": 2.83}, {"member": "NH₃", "note": "It's over 3 bonds.", "r²SCAN+rVV10": 2.61, "r²SCAN": 2.64, "rev-vdW-DF2": 2.5, "PBE0-D3(BJ)": 2.63}, {"member": "H₂O", "note": "It's over 3 bonds.", "r²SCAN+rVV10": 2.16, "r²SCAN": 2.16, "rev-vdW-DF2": 2.14, "PBE0-D3(BJ)": 2.17}, {"member": "CH₃OH", "note": "It's over 3 bonds.", "r²SCAN+rVV10": 2.79, "r²SCAN": 2.83, "rev-vdW-DF2": 2.77, "PBE0-D3(BJ)": 2.87}, {"member": "HF", "note": "It's over 3 bonds.", "r²SCAN+rVV10": 1.54, "r²SCAN": 1.55, "rev-vdW-DF2": 1.46, "PBE0-D3(BJ)": 1.63}, {"member": "H₂S", "note": "It's over 3 bonds. The potential found a path of this reaction's own at only 15 of 24 random bonds.", "r²SCAN+rVV10": 2.67, "r²SCAN": 2.69, "rev-vdW-DF2": 2.65, "PBE0-D3(BJ)": 2.66}, {"member": "HCl", "note": "It's over 3 bonds. The potential found a path of this reaction's own at only 14 of 24 random bonds. A doubt at one of them: The path's stretches weren't all joined by saddles' own descents, so it may have a further hump.", "r²SCAN+rVV10": 2.13, "r²SCAN": 2.14, "rev-vdW-DF2": 2.17, "PBE0-D3(BJ)": 2.11}, {"member": "HBr", "note": "It's over 3 bonds. The potential found a path of this reaction's own at only 13 of 24 random bonds. A doubt at one of them: The path's stretches weren't all joined by saddles' own descents, so it may have a further hump. A doubt at one of them: The path's stretches weren't all joined by saddles' own descents, so it may have a further hump.", "r²SCAN+rVV10": 2.41, "r²SCAN": 2.45, "rev-vdW-DF2": 2.47, "PBE0-D3(BJ)": 2.49}], "agreement": {"margin": 0.1, "all methods": {"on_each_member's_sign": {"agree": 8, "disagree": 0}, "on_each_pair's_order": {"agree": 24, "disagree": 0, "too_close_to_tell": 4}}, "r²SCAN against r²SCAN+rVV10": {"on_each_member's_sign": {"agree": 8, "disagree": 0}, "on_each_pair's_order": {"agree": 25, "disagree": 0, "too_close_to_tell": 3}, "mean_difference": 0.0188, "mean_absolute_difference_as_percent_of_the_mean_size": 0.8, "mean_absolute_difference_in_changes_between_members_as_percent_of_their_mean_size": 3.9}, "rev-vdW-DF2 against r²SCAN+rVV10": {"on_each_member's_sign": {"agree": 8, "disagree": 0}, "on_each_pair's_order": {"agree": 24, "disagree": 0, "too_close_to_tell": 4}, "mean_difference": -0.0175, "mean_absolute_difference_as_percent_of_the_mean_size": 1.9, "mean_absolute_difference_in_changes_between_members_as_percent_of_their_mean_size": 13.2}, "PBE0-D3(BJ) against r²SCAN+rVV10": {"on_each_member's_sign": {"agree": 8, "disagree": 0}, "on_each_pair's_order": {"agree": 25, "disagree": 0, "too_close_to_tell": 3}, "mean_difference": 0.0287, "mean_absolute_difference_as_percent_of_the_mean_size": 1.7, "mean_absolute_difference_in_changes_between_members_as_percent_of_their_mean_size": 10.9}}}, {"quantity": "a typical energy of reaction, in eV", "methods_and_checks": ["Plane-wave PAW DFT in VASP 6.6.1, at Γ, in periodic amorphous cells with no surface, which a learned potential quenched or annealed and DFT relaxed. The learned potential PET-MAD searched the bonds, and r²SCAN+rVV10 repeated a few. The other methods are single points at its structures. A molecule H–Y splits across a bond M–X, to give M–Y and X–H. It reacts, with no second one to help it, and energies have no zero-point term. A top is a path's highest saddle, and its barrier counts from the lowest minimum found before it, inside the film. A lowest value is among the few bonds that DFT repeated, and a typical one is a mean over about three near the potential's median. Energies over the free gas include the strain of making room in a cell of fixed volume, which a surface would spare, and which can outweigh the bonds' own energies in a dense film or for a large molecule. At a metal, Y usually ends among several cations, of which M is only one and needn't be the nearest, so a film's different bonds can give much the same products. In a silicate X may have no second Si, so that the reaction there cuts no bridge between two Si. These reactions missed our thin check against measurements: the lowest energies of reaction were about 1.1 eV (530%) too low, the measured ones lay between our lowest and typical ones, and one of three orders was wrong. In small molecules all four functionals put such tops about 0.2 eV (15%) under CCSD(T)'s, so their agreement doesn't bound the error. A typical value is also unsure by about 0.2 eV (11 to 27%), from the choice of bonds. In films with a metal, a harder search moved values by up to 0.4 eV (about half their size), and a large molecule's typical ones by far more."], "members": [{"member": "H₂", "note": "It's over 3 bonds.", "r²SCAN+rVV10": 1.16, "r²SCAN": 1.25, "rev-vdW-DF2": 1.2, "PBE0-D3(BJ)": 1.1}, {"member": "NH₃", "note": "It's over 3 bonds.", "r²SCAN+rVV10": 0.57, "r²SCAN": 0.85, "rev-vdW-DF2": 0.66, "PBE0-D3(BJ)": 0.6}, {"member": "H₂O", "note": "It's over 3 bonds.", "r²SCAN+rVV10": -0.16, "r²SCAN": 0.04, "rev-vdW-DF2": 0.05, "PBE0-D3(BJ)": -0.1}, {"member": "CH₃OH", "note": "It's over 3 bonds.", "r²SCAN+rVV10": 0.74, "r²SCAN": 1.16, "rev-vdW-DF2": 0.94, "PBE0-D3(BJ)": 0.81}, {"member": "HF", "note": "It's over 3 bonds.", "r²SCAN+rVV10": -0.66, "r²SCAN": -0.49, "rev-vdW-DF2": -0.45, "PBE0-D3(BJ)": -0.47}, {"member": "H₂S", "note": "It's over 3 bonds. The potential found a path of this reaction's own at only 15 of 24 random bonds.", "r²SCAN+rVV10": 0.69, "r²SCAN": 1.04, "rev-vdW-DF2": 0.81, "PBE0-D3(BJ)": 0.52}, {"member": "HCl", "note": "It's over 3 bonds. The potential found a path of this reaction's own at only 14 of 24 random bonds.", "r²SCAN+rVV10": -0.18, "r²SCAN": 0.08, "rev-vdW-DF2": 0.01, "PBE0-D3(BJ)": -0.27}, {"member": "HBr", "note": "It's over 3 bonds. The potential found a path of this reaction's own at only 13 of 24 random bonds.", "r²SCAN+rVV10": 0.53, "r²SCAN": 0.91, "rev-vdW-DF2": 0.64, "PBE0-D3(BJ)": 0.45}], "agreement": {"margin": 0.1, "all methods": {"on_each_member's_sign": {"agree": 6, "disagree": 0, "too_close_to_tell": 2}, "on_each_pair's_order": {"agree": 22, "disagree": 0, "too_close_to_tell": 6}}, "r²SCAN against r²SCAN+rVV10": {"on_each_member's_sign": {"agree": 6, "disagree": 0, "too_close_to_tell": 2}, "on_each_pair's_order": {"agree": 24, "disagree": 0, "too_close_to_tell": 4}, "mean_difference": 0.269, "mean_absolute_difference_as_percent_of_the_mean_size": 45.8, "mean_absolute_difference_in_changes_between_members_as_percent_of_their_mean_size": 19.2}, "rev-vdW-DF2 against r²SCAN+rVV10": {"on_each_member's_sign": {"agree": 6, "disagree": 0, "too_close_to_tell": 2}, "on_each_pair's_order": {"agree": 25, "disagree": 0, "too_close_to_tell": 3}, "mean_difference": 0.146, "mean_absolute_difference_as_percent_of_the_mean_size": 24.9, "mean_absolute_difference_in_changes_between_members_as_percent_of_their_mean_size": 10.7}, "PBE0-D3(BJ) against r²SCAN+rVV10": {"on_each_member's_sign": {"agree": 7, "disagree": 0, "too_close_to_tell": 1}, "on_each_pair's_order": {"agree": 23, "disagree": 0, "too_close_to_tell": 5}, "mean_difference": -0.00625, "mean_absolute_difference_as_percent_of_the_mean_size": 16.0, "mean_absolute_difference_in_changes_between_members_as_percent_of_their_mean_size": 19.2}}}]}